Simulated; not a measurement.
{"fragment": "AlCp", "formula": "AlC5H5", "abbreviations": {"Cp": "cyclopentadienyl, C5H5"}, "face": "Al₃Sc(111)", "about": "Part of a network of reactions for the thermal atomic layer deposition of Al3Sc on itself. The slab was cut from the crystal at rev-vdW-DF2's lattice (a = 4.094 Å), and is 7.3 Å thick, with its lowest 50% of atoms held and Al and Sc outermost. In rev-vdW-DF2 it had the lowest surface energy of 9 endings of 5 low-index faces that aren't polar, each in its smallest cell, at chemical potentials midway between those of the film's equilibria with its two neighbouring solids. In rev-vdW-DF2's tests of this slab with Cl, CO and an adatom, a finer k-mesh than the energies' moved an energy of adsorption by up to 0.03 eV (2.3%), a wider cell (where the site was the same) by 0.04 eV (2.8%), and more held layers by 0.11 eV (7.6%), where the percentages are of those energies' mean size.", "method": "Plane-wave PAW DFT. rev-vdW-DF2 made the structures and vibrations, from starts that learned potentials proposed, and r²SCAN+rVV10, optB88-vdW and RPBE are single points on those structures. optB88-vdW is close kin to rev-vdW-DF2, so their agreement shows little, and RPBE has no dispersion, so it binds large fragments too weakly. A star marks what is adsorbed. Each fragment is alone in its cell on a clean face, where a film that grows is crowded and rough. Energies are electronic, with no zero-point energy unless they say so. The slab is Al48Sc16, with its lowest 32 atoms held, in a cell of 1.16 nm² by 25 Å, with a dipole correction. Its k-mesh is 2×2 shifted for structures and 3×3 shifted for energies, which are extrapolated from a Gaussian smearing of 0.2 eV. Each energy had a search for lower electronic states. rev-vdW-DF2's also tested for a magnet, and the other methods have spin only where it found one. Free molecules and solids were relaxed in rev-vdW-DF2 too, in cells and meshes of their own, and each method has one cutoff for them and the slab. Atoms count as bonded within 1.22 times the sum of their covalent radii plus 0.1 Å, and hollows of different stacking aren't told apart. Wavenumbers are with the slab held still, so by the reduced mass the stretch of a bond to one of its atoms is too low, by up to about half where that atom is much the lighter.", "search": "The learned potential PET-MAD relaxed 112 starts, which were made by docking it at random sites. It then tried 96 changes to the lowest. Another learned potential relaxed 144 more starts. DFT relaxed 5 of the proposed structures.", "known_errors": ["Against 9 binding energies of H, O and small molecules on Ru, Rh and Ir, derived from measurements, the mean absolute error was 0.33 eV (29% of the mean size) in rev-vdW-DF2, 0.49 (43%) in r²SCAN+rVV10, 0.33 (29%) in optB88-vdW and 0.29 (25%) in RPBE. In rev-vdW-DF2, all of them were too strong. RPBE's error is mostly that of NH₃ and two alkanes, which it binds too weakly or not at all. In rev-vdW-DF2, 7 differences between them of over 0.2 eV (0.61 on average) were 25% off, and 100% had the right sign. So rev-vdW-DF2 missed our pass mark (0.2 eV and 25%, with differences under 50% off and 85% right in sign). Trends between faces are barely tested. No measured case had a halogen, a precursor or a large ligand, or was on Mo or a compound.", "In all 26 whole reactions that were checked against tabulated enthalpies (of metal halides, carbonyls and RuO₄), all four methods put the way from the gaseous precursor to the film too far uphill, by a mean 1.6 to 1.9 eV a molecule (47% to 57% of the mean size). Their spread doesn't show this error, and how it's shared among the steps is unknown.", "A random 75 early fragments were searched again, about three times as hard and from another seed. In rev-vdW-DF2 that found a state over 0.1 eV lower (3% of a mean formation energy) in 6 of them, by at most 0.8 eV. The larger ones among them had had about 50 to 65 starts on PET-MAD, where later ones have 112."], "adsorption_energy_eV": {"reaction": "AlCp(g) → Al(Cp)*", "rev-vdW-DF2": -1.71, "r²SCAN+rVV10": -2.11, "optB88-vdW": -1.67, "RPBE": -1.24, "range": "0.87 eV, 52% of their mean size (0.44 eV without RPBE)", "signs": "agree"}, "formation_energy_eV": {"reaction": "Al(solid) + 5 CH4(g) → Al(Cp)* + 7.5 H2(g)", "rev-vdW-DF2": 5.01, "r²SCAN+rVV10": 5.63, "optB88-vdW": 4.92, "RPBE": 5.98, "range": "1.06 eV, 20% of their mean size (0.71 eV without RPBE)", "signs": "agree"}, "desorption": {"about": "Whole, by detailed balance with an ideal gas, assuming that every collision sticks with no barrier, on 15 sites a nm². It may react sooner. The adsorbate's atoms vibrate harmonically on a rigid slab, with imaginary modes and those under 50 cm⁻¹ raised to that, which understates the entropy of what is loosely bound.", "°C": [200, 300, 400], "rev-vdW-DF2_zero_point_change_on_adsorbing_eV": 0.03, "free_energy_of_adsorption_at_10_Pa_eV": {"rev-vdW-DF2": [-0.51, -0.27, -0.04], "r²SCAN+rVV10": [-0.91, -0.67, -0.44], "optB88-vdW": [-0.47, -0.23, 0.0], "RPBE": [-0.04, 0.19, 0.42]}, "log10_rate_constant_per_s": {"rev-vdW-DF2": [-1.5, 1.5, 3.5], "r²SCAN+rVV10": [-5.7, -2.0, 0.5], "optB88-vdW": [-1.0, 1.9, 3.9], "RPBE": [3.5, 5.6, 7.0], "range": [9.2, 7.6, 6.5], "range_without_RPBE": [4.7, 3.9, 3.4]}}, "in_rev-vdW-DF2": {"bonded": "Al to 3 Al", "bonds_to_the_slab_Å": {"Al1–Al(s)": [2.67, 2.67, 2.77]}, "own_bonds_Å": {"Al1–C2": 2.27, "Al1–C4": 2.29, "C2–C4": 1.42, "Al1–C6": 2.32, "C4–C6": 1.42, "Al1–C8": 2.31, "C6–C8": 1.42, "Al1–C10": 2.28, "C2–C10": 1.43, "C8–C10": 1.42}, "bader_charge_e": 0.03, "bader_charges_e": {"Al1": 0.8, "C2": -0.23, "C4": -0.21, "C6": -0.2, "C8": -0.2, "C10": -0.22}, "work_function_eV": {"clean": 4.43, "with_it": 3.97}, "largest_move_of_a_slab_atom_Å": 0.12, "wavenumbers_cm-1": "27 34 40 98 113 119 210 219 404 583 587 781 782 810 837 838 875 879 1002 1003 1051 1052 1116 1245 1339 1340 1417 1418 3126 3129 3141 3143 3152", "poses_and_their_eV_above_it_on_the_structures_mesh": [["Al to 3 Al", 0.0], ["Al to 3 Al", 0.19]], "structure_Å": "Al1 0.00 0.00 1.97; C2 -1.08 0.05 3.97; H3 -2.17 0.16 3.99; C4 -0.36 -1.17 3.91; H5 -0.79 -2.17 3.87; C6 1.03 -0.86 3.86; H7 1.84 -1.59 3.78; C8 1.16 0.55 3.89; H9 2.10 1.10 3.82; C10 -0.14 1.12 3.95; H11 -0.37 2.18 3.96; Al(s) -0.20 -1.65 -0.12; Al(s) -1.65 0.95 -0.04; Al(s) 1.33 0.99 -0.12"}, "run_times": ["a search for a fragment's poses with the learned potential PET-MAD (75 atoms): 790 s on 16 vCPUs (AMD EPYC).", "relaxations with a learned potential, and not DFT (75 atoms): 8 s on one shared H100.", "rev-vdW-DF2 relaxation of a slab, 6 runs (64 to 75 atoms): 17 to 349 s each on 16 vCPUs (AMD EPYC).", "rev-vdW-DF2 single point on a slab, with a search for lower electronic states, 3 runs (64 to 75 atoms): 14 to 209 s each on 16 vCPUs (AMD EPYC).", "r²SCAN+rVV10 single point on a slab, with a search for lower electronic states, 2 runs (64 to 75 atoms): 59 to 138 s each on 16 vCPUs (AMD EPYC, Intel Xeon).", "optB88-vdW single point on a slab, with a search for lower electronic states, 2 runs (64 to 75 atoms): 23 to 30 s each on 16 vCPUs (AMD EPYC).", "RPBE single point on a slab, with a search for lower electronic states, 2 runs (64 to 75 atoms): 12 to 32 s each on 16 vCPUs (AMD EPYC).", "rev-vdW-DF2 force constants of an adsorbate by finite differences in the DFT code, 2 runs (75 atoms): 241 to 500 s each on 16 vCPUs (AMD EPYC)."]}